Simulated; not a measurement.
{"formula": "YbSnI4", "space_group": "P2/m", "property": "band gap", "method": {"name": "HSE06, without phonons or spin–orbit coupling, but for the values that name the coupling", "program": "dft", "known_error": "In our tests on two compounds of divalent ytterbium, HSE06's gap without spin–orbit coupling was 0.3 and 0.85 eV narrower than the measured one."}, "notes": ["HSE06's band edges were sought on its k-mesh, at points where the ground state's bands lie at or near their edges, and where its own levels pointed to a narrower gap. So a place that symmetry doesn't fix is usually taken from those bands, and is only rough.", "The change that spin–orbit coupling makes to the gap is from HSE06 made self-consistent with it.", "HSE06 puts ytterbium's filled 4f levels too high, so a gap that starts from them is too narrow, and far too narrow with the coupling.", "Coordinates of k are in the reciprocal axes of the conventional cell.", "The remaining notes are on the crystal's structure and ground state.", "r²SCAN binds trivalent Yb too weakly, by about 0.6 eV for each Yb atom beyond its usual error, and divalent YbCl₂ by 0.4, in our tests against measurement.", "r²SCAN puts ytterbium's filled 4f states too high, so the real gap may be much wider than r²SCAN's.", "The ground state's two gaps alone don't show whether spin–orbit coupling has inverted the bands."], "structure": {"cell": {"a": 6.968, "b": 4.436, "c": 7.77, "beta": 90.44}, "sites": [["Yb", "1a", 0, 0, 0], ["Sn", "1f", 0, 0.5, 0.5], ["I", "2m", 0.2616, 0, 0.3255], ["I", "2n", 0.2566, 0.5, 0.8407]], "relaxed_in": "r²SCAN+rVV10", "starting_structure": "a calculated one from the Open Quantum Materials Database"}, "values": {"band_gap_eV": 2.42, "gap_type": "direct", "valence_top_at": "near k = (0.17, 0, 0)", "conduction_bottom_at": "near k = (0.17, 0, 0)", "least_direct_gap_eV": 2.42, "band_gap_with_spin_orbit_eV": 1.76, "least_direct_gap_with_spin_orbit_eV": 1.76}, "ground_state": {"method": "r²SCAN+rVV10", "program": "dft", "energy_above_hull_meV_per_atom": 0, "band_gap_eV": 0.55, "band_gap_with_spin_orbit_eV": 0.18, "magnetic_order": "none"}, "notes_on_the_results": {"notes": ["The valence bands are as high at Γ, to within 0.01 eV."]}, "run_times": {"this_property": ["HSE06 single point with band energies, 3 runs (6 atoms): from 75 s (24 k-points, bands at 7 k-points) to 3.3 min (72 k-points, bands at 7 k-points) on 16 vCPUs (Intel Xeon), summing to 6.5 min.", "HSE06+SOC single point with band energies (6 atoms, 45 k-points, bands at 2 k-points): 9.2 min on 16 vCPUs (Intel Xeon).", "Together these used 4.2 vCPU-hours."]}}